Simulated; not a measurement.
{"formula": "Sr2Zn6Ge3", "space_group": "P-62m", "property": "orbital make-up of the electronic states", "method": {"name": "r²SCAN, with Löwdin's projections of the states", "program": "our DFT code", "known_error": "In our tests on 61 crystals, our DFT code and VASP agreed within 0.05 eV on a centre and 1 point on a share nine times in ten, but another choice of orbitals often changes a share by 10 to 60% of itself, and typically moves a centre by 0.1 eV, or by 0.3 for an early metal's d and 0.7 for a metal's p."}, "notes": ["Our DFT code projects the states on free atoms' orbitals, made orthogonal by Löwdin's method, and our own script averages over energy, so counts and shares are approximate.", "A shell's centre is the mean energy of the middle 80% of its filled states, over all its element's atoms, and its marks are the means around their 10% and 90% points. Its count includes its share of the bonds, so a formally empty shell has one too.", "In our tests against measurement (in arXiv:1505.05245 and arXiv:2007.11150), r²SCAN put the d states of Zn and Cd 1.6 to 3.2 eV too high.", "Energies are from the Fermi level, and states are counted down to −17 eV. A shell may have gaps between its marks, so its centre is a mean and needn't be a level. Weight in a distant band can pull a mark far out, and the centre too.", "Densities of states are of both spins, and are converged to about 5%, except beside narrow peaks and in dips. Those at the Fermi level are averaged over about 0.1 eV, so beside a steep edge they take in its tail.", "The rest of the states lies in shells that aren't named, such as most elements' outer s, or in no orbital, as between the atoms. Most metals' empty p shells aren't projected on, so their neighbours' counts and shares take in part of that weight.", "The empty d shell of Sr is projected on for the shares, and not for the counts.", "The d shell of Sr is wide enough to take in part of the neighbours' states, so its weight at the Fermi level can be too high."], "structure": {"cell": {"a": 7.71, "c": 4.24}, "sites": [["Sr", "2c", "1/3", "2/3", 0], ["Zn", "3f", 0.1859, 0, 0], ["Zn", "3g", 0.7033, 0, 0.5], ["Ge", "3g", 0.3618, 0, 0.5]], "relaxed_in": "r²SCAN", "starting_structure": "a calculated one, made by putting other elements into a structure from the Materials Project or the Crystallography Open Database and relaxing it with the learned potential PET-OMat"}, "values": {"filled_shells": {"Zn 3d": {"electrons_per_atom": 10.0, "centre_eV": -7.62, "lower_mark_eV": -8.0, "upper_mark_eV": -7.2}, "Ge 4s": {"electrons_per_atom": 1.7, "centre_eV": -8.83, "lower_mark_eV": -10.3, "upper_mark_eV": -4.1}, "Ge 4p": {"electrons_per_atom": 4.1, "centre_eV": -2.78, "lower_mark_eV": -6.0, "upper_mark_eV": -0.9}}, "states_at_the_fermi_level_per_eV_per_atom": 0.19, "mean_states_per_eV_per_atom_in_ranges_from_the_fermi_level": {"−1.5 to 0 eV": 0.32, "−0.3 to 0 eV": 0.16, "0 to 0.3 eV": 0.21, "0 to 1.5 eV": 0.2}, "shares_at_the_fermi_level_percent": {"Sr 4d": 38, "Ge 4p": 23, "Zn 3d": 2, "Ge 4s": 1, "the rest": 36}, "states_at_the_fermi_level_per_eV_per_atom_of_its_element": {"Sr 4d": 0.39, "Zn 3d": 0.006, "Ge 4s": 0.007, "Ge 4p": 0.16}}, "ground_state": {"method": "r²SCAN", "program": "our DFT code", "energy_above_hull_meV_per_atom": 10, "magnetic_order": "none"}, "notes_on_the_results": {"notes": ["Within 1.5 eV of the Fermi level the density of states, per eV and atom and averaged over about 0.1 eV, is highest (0.48) at the lower end of that range. Within 1.5 eV of the Fermi level it is lowest (0.15) at −0.15 eV."]}, "run_times": {"this_property": ["Our DFT code, r²SCAN single point with density of states, 2 runs (11 atoms, 324 k-points, 1,600-point k-mesh for the density of states): 33 to 48 s each on 16 vCPUs (AMD EPYC).", "Of these, the runs added for the analysis of the shells (methods run: r²SCAN) used 13 vCPU-minutes.", "Of these, the runs added for the analysis of the Fermi level (methods run: r²SCAN) used 8.8 vCPU-minutes.", "A calculation may also rest on runs that weren't added for it."]}}